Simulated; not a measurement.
{"title": "H₂ breaking the last Si–O back bond of (*O)SiF₃, on α-quartz SiO₂(0001) with 9.7 geminal silanols per nm² (after 1 HF)", "sort": "cleavage of the last back bond", "process": "chemical etching, by neutral molecules or atoms in a vacuum, with no ions, light or solvent", "equation": "(*O)SiF₃ + H₂(g) → *OH + SiHF₃(g)", "notation": "A star marks an atom that is bound to the rest of the solid, a dot a dangling bond, and (g) one molecule or atom in the gas.", "surface": "α-quartz SiO₂(0001) with 9.7 geminal silanols per nm². On the reacting Si atom, F and F took the place of OH and OH. The surface had already been through (*O)₂SiF₂ + HF(g) → (*O)SiF₃ + *OH. Each earlier step gave the lowest such product that a search found, whatever its barrier.", "molecules": ["H₂, hydrogen"], "series": [{"series": "A molecule breaks one of a surface atom's bonds (the proton's relay: none; the surface: α-quartz SiO₂(0001) with 9.7 geminal silanols per nm²; the site: 1; the bond: to *O (a back bond); the atom's end groups: F₃; the atom's bonds to the solid: 1; the earlier steps: 1 × HF)", "what_changes": "the etchant", "here": "H₂"}, {"series": "A molecule breaks one of a surface atom's bonds (the etchant: H₂; the proton's relay: none; the surface: α-quartz SiO₂(0001) with 9.7 geminal silanols per nm²; the site: 1; the atom's end groups at first: F₂; the kind of bond: one to the solid; the earlier steps' gas: HF)", "what_changes": "the number of earlier steps on that atom", "here": "1, (*O)SiF₃, bond to *O (a back bond)"}], "method": {"slab": "The slab was cut from the bulk crystal, with five planes of Si. Its lowest layers are held at the bulk's places, and their cut bonds are capped with OH. Its top was annealed with the learned potential PET-MAD-S 1.6, and r²SCAN+rVV10 then chose among several forms. For this record DFT relaxed all but the 56 held atoms of the slab's 147 (Si₃₅H₂₇O₈₂F₃), in a periodic cell of 12.88 by 12.88 Å at 120° (1.44 nm²) that is 25 Å high. The cell's sides and the held atoms' places were set beforehand, with our DFT code, another plane-wave PAW code.", "dft": "Plane-wave PAW DFT in VASP 6.6.1, with a cutoff of 500 eV, the Γ point alone, Gaussian smearing of 0.01 eV and a dipole correction. Each gas is one molecule in a box, at the same cutoff. The PAW datasets are VASP's F_GW_new, H_GW, O_GW_new and Si, whose projectors are applied in real space on slabs. Structures were converged on r²SCAN+rVV10's own forces, to 0.03 eV/Å unless a doubt says otherwise, by our optimiser, in which a learned potential only chooses the next point. Each energy is then a single point from a fresh start, with its total moment held at a whole number. Where a closed shell on a slab had orbitals that polarise easily, or a narrow gap, a start with opposed moments was tried too, and a triplet if that won, if the gap was narrow or, in r²SCAN+rVV10, if one atom had filled and empty levels close together. A molecule with a small gap was tried at other total moments. Other methods began from r²SCAN+rVV10's moments, and on a slab kept an open shell's total. The lowest state is given, and that search can miss a lower one. The values in HSE06-D3(BJ), rev-vdW-DF2 and RPBE are such single points on r²SCAN+rVV10's structures, and not those methods' own minima or saddles. RPBE has no dispersion term, so can put a state that dispersion binds, as it does a large adsorbed molecule, far too high. Short launches in RPBE start each run, seed its spins, and print the charges of r²SCAN+rVV10's orbitals, which they then hold still. Their energies and forces, of which VASP can warn, aren't used. HSE06's exact exchange is on VASP's coarser grid (PRECFOCK = Fast), which by an estimate puts about 1% of such cases off by 0.02 to 0.05 eV, or over 10% of a small value.", "search": "Paths were searched with the potential PET-MAD (PET-MAD-S 1.6, learned from r²SCAN without spin), with D3(BJ) added. From 1 choice of reacting atoms it relaxed 157 poses with the bonds half made, tried to climb from 7 of them to saddles, and drove the bonds from 16 other starts, and found 22 paths, repeats included. 5 of the lowest paths were then tried in DFT. The record gives one that runs downhill from the gas if there is one, and otherwise the lowest, preferring those without side reactions. Each saddle has a negative curvature in DFT, and was followed down on both sides. A lower path, or another reaction altogether, may exist. Any barrier between the gas and the path's start wasn't searched for in DFT. Beside those counts, a second search from 26 new starts, with another learned potential, offered DFT two further paths. The path that is given came from it. The lowest product was also sought by a second search, from new starts.", "clusters": "A value “on a cluster” is the slab's in HSE06-D3(BJ), plus the named method's less HSE06-D3(BJ)'s on H9F3O2Si3, which is cut from each structure around the reacting atoms, with H on its 6 cut bonds. A gas is its own cluster. Those runs are PySCF's, all-electron and scalar-relativistic (X2C), with density fitting and no counterpoise correction. The functionals are in x2c-TZVPPall with added diffuse functions, and the VV10 and rVV10 terms are evaluated on densities that were converged without them. CCSD(T) is on restricted Hartree–Fock orbitals in x2c-TZVPPall, with a frozen core, and without the empty natural orbitals that MP2 and HSE06 hardly fill. MP2 adds those orbitals and the step to x2c-QZVPPall with diffuse functions, without extrapolating. Whatever the cluster leaves out, such as most of a molecule's binding by dispersion, stays the hybrid's. As a test of the cut, the change from r²SCAN+rVV10 to HSE06-D3(BJ) in the barrier differs by 0.08 eV between cluster and slab, or 4% of that value. In six steps of deposition, ωB97M-V's values on a cluster lay a mean 0.07 eV (6%) from its values on the whole slab in our DFT code, mostly binding more, and 0.19 eV (25%) for one adsorption.", "zero_point_terms": "They are harmonic, from the vibrations of 8 atoms at and around the reacting bonds, with all the others held. DFT's are from central differences of 0.03 Å, which soften the turning of an X–H, so that a free H₂'s or HF's reads up to about 200i cm⁻¹. "}, "known_errors": ["Where 17 saddles from the same search were set against experiments, mostly for small molecules on silicon and metals, r²SCAN+rVV10's energy from the gas was off by 0.38 eV on average (70% of their mean size), and too low in 16. Against seven measured activation energies of eliminations from silanes, halodisilanes and germanes in the gas, r²SCAN+rVV10 with zero-point terms was off by 0.18 eV on average (8%), and missed our mark on the changes between like reactions (0.28 eV off, or about 100% of their mean size). On those molecules ωB97M-V (7%) and CCSD(T) (5%) met our marks. The highest step of one atom's removal didn't predict the measured activation energies of eight whole etches of Si and SiO₂, and missed our mark. Three of those, all by halogens or their atoms, had a stage for which no path to a stable product was found, and the other five were off by 0.8 eV on average (about 80%). These checks, and any counts of repeated searches, are from calculations in our DFT code, another code. The quickest 26 of 28 steps that were searched afresh in both codes had the same sort of outcome, though in one a search found only a part of the path. Their r²SCAN+rVV10 barriers and other energies differed by a mean 0.018 eV (under 2%), and by at most 0.05 eV but for two reaction energies (0.13 and 0.28 eV), whose searches probably found different products. The other 2 weren't compared.", "In a random 44 steps with a whole barrier, a harder search from another seed moved that by a mean 0.04 eV (3%), and lowered no highest saddle by over 0.05 eV, but in two it found only a barrier 0.3 or 0.5 eV (5 or 48%) higher. Of eight with a partial or stray path, it lowered one by 1.05 eV (75% of those barriers' mean). Of 11 with no barrier, it gave a saddle in one. ", "Energies are electronic ones, extrapolated to no smearing, with no zero-point, thermal or entropy terms and no spin–orbit coupling. They hold for this slab and coverage, and the slab's size wasn't varied for this case.", "A surface that earlier steps prepared may not be in its lowest form. "], "reacting_bonds": {"mechanism_searched": "The reacting Si atom gains H, and the O atom from which it parts gains H.", "site_and_mechanism": "directly", "bonds_to_form": ["Si85–H148", "O78–H149"], "bonds_to_break": ["H148–H149", "Si85–O78"]}, "outcome": "Two saddles were found on the path.", "values": [{"quantity": "barrier", "definition": "The energy of saddle 1 less that of the adsorbed complex. It's the path's largest rise from a minimum to a later saddle. The path itself starts 0.33 eV above the latter, and no barrier between those two was calculated.", "eV": {"r²SCAN+rVV10": 2.17, "CCSD(T) on a cluster": 2.41, "HSE06-D3(BJ)": 2.11, "rev-vdW-DF2": 2.1, "RPBE": 2.31, "ωB97M-V on a cluster": 2.25}, "agreement": "The slab's 3 methods with dispersion span 0.07 eV, or 3% of r²SCAN+rVV10's value.", "zero_point_term_to_add_eV": {"r²SCAN+rVV10": 0.09}}, {"quantity": "saddle's energy from the gas", "definition": "The energy of saddle 1 less that of the reactants apart. It's negative where the saddle lies below the gas's level.", "eV": {"r²SCAN+rVV10": 2.07, "CCSD(T) on a cluster": 2.31, "HSE06-D3(BJ)": 2.0, "rev-vdW-DF2": 2.01, "RPBE": 2.32, "ωB97M-V on a cluster": 2.16}, "agreement": "The slab's 3 methods with dispersion agree on the sign, and span 0.07 eV, or 3% of r²SCAN+rVV10's value. RPBE, without dispersion, has the same sign as r²SCAN+rVV10.", "zero_point_term_to_add_eV": {"r²SCAN+rVV10": 0.15}}, {"quantity": "reverse barrier", "definition": "The energy of saddle 1 less that of the path's end. It's the largest such rise on the way back from the path's end.", "eV": {"r²SCAN+rVV10": 1.36, "CCSD(T) on a cluster": 1.63, "HSE06-D3(BJ)": 1.47, "rev-vdW-DF2": 1.46, "RPBE": 1.99, "ωB97M-V on a cluster": 1.51}, "agreement": "The slab's 3 methods with dispersion span 0.11 eV, or 8% of r²SCAN+rVV10's value.", "zero_point_term_to_add_eV": {"r²SCAN+rVV10": -0.09}}, {"quantity": "adsorption energy", "definition": "The energy of the adsorbed complex less that of the reactants apart. It's negative where the gas binds, before it reacts. Only places near the reacting sites were searched.", "eV": {"r²SCAN+rVV10": -0.1, "CCSD(T) on a cluster": -0.1, "HSE06-D3(BJ)": -0.1, "rev-vdW-DF2": -0.09, "RPBE": 0.02, "ωB97M-V on a cluster": -0.1}, "agreement": "The slab's 3 methods with dispersion agree on the sign, and span 0.01 eV.", "zero_point_term_to_add_eV": {"r²SCAN+rVV10": 0.06}}, {"quantity": "reaction energy", "definition": "The energy of the products apart less that of the reactants apart. It's negative where the step releases energy. The surface after was relaxed from this path's end, and may not be in its lowest form.", "eV": {"r²SCAN+rVV10": 1.15, "CCSD(T) on a cluster": 1.05, "HSE06-D3(BJ)": 0.93, "rev-vdW-DF2": 0.89, "RPBE": 0.02, "ωB97M-V on a cluster": 1.06}, "agreement": "The slab's 3 methods with dispersion agree on the sign, and span 0.26 eV, or 23% of r²SCAN+rVV10's value.", "zero_point_term_to_add_eV": {"r²SCAN+rVV10": 0.2}}, {"quantity": "reaction energy before anything leaves", "definition": "The energy of the path's end less that of the reactants apart.", "eV": {"r²SCAN+rVV10": 0.71, "CCSD(T) on a cluster": 0.67, "HSE06-D3(BJ)": 0.53, "rev-vdW-DF2": 0.55, "RPBE": 0.33, "ωB97M-V on a cluster": 0.65}, "agreement": "The slab's 3 methods with dispersion agree on the sign, and span 0.18 eV, or 25% of r²SCAN+rVV10's value. RPBE, without dispersion, has the same sign as r²SCAN+rVV10.", "zero_point_term_to_add_eV": {"r²SCAN+rVV10": 0.23}}, {"quantity": "desorption energy of what leaves", "definition": "The energy of the products apart less that of the path's end. It includes the surface's relaxation afterwards, and no barrier to it was searched for.", "eV": {"r²SCAN+rVV10": 0.44, "CCSD(T) on a cluster": 0.38, "HSE06-D3(BJ)": 0.4, "rev-vdW-DF2": 0.34, "RPBE": -0.31, "ωB97M-V on a cluster": 0.41}, "agreement": "The slab's 3 methods with dispersion agree on the sign, and span 0.10 eV, or 23% of r²SCAN+rVV10's value. RPBE, without dispersion, has the opposite sign to r²SCAN+rVV10.", "zero_point_term_to_add_eV": {"r²SCAN+rVV10": -0.03}}], "rate_constants": {"about": "log₁₀ of rates in s⁻¹ over one saddle at one site, by harmonic transition-state theory. Each takes its method's energies, and r²SCAN+rVV10's quantum vibrations of the atoms that the zero-point terms cover, with those under 50 cm⁻¹ raised to that. The spread is that of the methods with dispersion. It isn't the whole error, since tunnelling, other paths, anharmonic motion and the other atoms' entropy are left out. None is given where a barrier is too low for the theory, or from a molecule that the method binds by under 3kT. They haven't been checked against measurements, and aren't rates of growth or etching.", "tables": [{"of": "From the gas over saddle 1. It's for a free site and an ideal gas at 1 Torr, and holds while adsorbed molecules mostly desorb again. None is given where they would mostly fill the site. ", "rates": [{"celsius": 25, "log10_per_second": {"r²SCAN+rVV10": -33.4, "CCSD(T) on a cluster": -37.4, "HSE06-D3(BJ)": -32.2, "rev-vdW-DF2": -32.4, "RPBE": -37.6, "ωB97M-V on a cluster": -34.8}, "spread_in_decades": 5.2}, {"celsius": 250, "log10_per_second": {"r²SCAN+rVV10": -17.8, "CCSD(T) on a cluster": -20.1, "HSE06-D3(BJ)": -17.1, "rev-vdW-DF2": -17.3, "RPBE": -20.2, "ωB97M-V on a cluster": -18.6}, "spread_in_decades": 3.0}, {"celsius": 600, "log10_per_second": {"r²SCAN+rVV10": -9.6, "CCSD(T) on a cluster": -10.9, "HSE06-D3(BJ)": -9.2, "rev-vdW-DF2": -9.3, "RPBE": -11.0, "ωB97M-V on a cluster": -10.1}, "spread_in_decades": 1.7}]}, {"of": "Backwards from the path's end over saddle 1. The molecule can desorb instead, so this doesn't rank gases by how readily they react. ", "rates": [{"celsius": 25, "log10_per_second": {"r²SCAN+rVV10": -10.6, "CCSD(T) on a cluster": -15.2, "HSE06-D3(BJ)": -12.4, "rev-vdW-DF2": -12.3, "RPBE": null, "ωB97M-V on a cluster": -13.1}, "spread_in_decades": 4.6}, {"celsius": 250, "log10_per_second": {"r²SCAN+rVV10": -1.5, "CCSD(T) on a cluster": -4.1, "HSE06-D3(BJ)": -2.5, "rev-vdW-DF2": -2.5, "RPBE": null, "ωB97M-V on a cluster": -2.9}, "spread_in_decades": 2.6}, {"celsius": 600, "log10_per_second": {"r²SCAN+rVV10": 3.4, "CCSD(T) on a cluster": 1.8, "HSE06-D3(BJ)": 2.7, "rev-vdW-DF2": 2.8, "RPBE": null, "ωB97M-V on a cluster": 2.5}, "spread_in_decades": 1.6}]}]}, "notes": ["A separate search over sites and conformers found no product of this equation alone that lies more than 0.05 eV below this path's."], "states": {"about": "All of these are r²SCAN+rVV10's, unless a key names another method. An atom's number is its place in the cell, and a bonded neighbour is any atom within about 1.3 times the sum of the covalent radii, which at a saddle can be a mere contact. Energies count from the surface before the step, with any arriving gas far away. An imaginary wavenumber is from DFT's curvature along a direction that the optimiser's model gave, so its size is roughly a lower limit. Stiff vibrations are the harmonic ones above 1300 cm⁻¹, of the atoms around the reacting bonds alone. A slab's gap and edges are those of the whole thin slab at its k-points, surface states and underside included, so they aren't the material's own. Where a molecule has no bound empty level, its LUMO is a state of its box. The dipole is the whole cell's, and is positive where its positive end is on top. Bader's charges are from VASP's smooth valence density, in basins that critic2 found, and in tests lay up to 0.23 e from those of our DFT code (about 6% of Si's, and 10% of H's). ", "in_order": [{"state": "the surface before the step", "is": "a minimum", "lengths_Å": {"Si85–O78": 1.58}, "bonded_neighbours_Å": {"O78": "Si85 1.58, Si66 1.62", "Si85": "F145 1.57, F146 1.58, F144 1.60, O78 1.58"}, "bader_charges_e": {"O78": -1.63, "Si85": 3.29}, "gap_eV": {"r²SCAN+rVV10": 6.26, "HSE06-D3(BJ)": 7.45}, "band_edges_from_the_vacuum_eV": {"r²SCAN+rVV10": {"highest_filled": -8.18, "lowest_empty": -1.92}, "HSE06-D3(BJ)": {"highest_filled": -9.12, "lowest_empty": -1.66}}, "dipole_e_Å": -0.07, "angles_deg": {"Si85–O78–Si66": 161}}, {"state": "the arriving gas", "is": "a molecule of H₂", "lengths_Å": {"H148–H149": 0.74}, "stiff_vibrations_per_cm": [4388], "bonded_neighbours_Å": {"H148": "H149 0.74", "H149": "H148 0.74"}, "bader_charges_e": {"H148": 0.0, "H149": 0.0}, "homo_lumo_gap_eV": {"r²SCAN+rVV10": 10.86, "HSE06-D3(BJ)": 11.46}}, {"state": "the adsorbed complex", "is": "a minimum off the path, the lowest that was found with the gas whole, which may lie at another site", "energy_eV": -0.1, "lengths_Å": {"H148–H149": 0.75, "H149–H127": 2.31, "H148–Si91": 3.26}, "stiff_vibrations_per_cm": [4326], "bonded_neighbours_Å": {"Si91": "O125 1.61, O84 1.62, O137 1.63, O76 1.63", "H127": "O121 0.96", "H148": "H149 0.75", "H149": "H148 0.75"}, "bader_charges_e": {"Si91": 3.23, "H127": 0.68, "H148": 0.05, "H149": -0.04, "sum over the atoms from the gas": 0.01}, "gap_eV": {"r²SCAN+rVV10": 6.3, "HSE06-D3(BJ)": 7.49}, "dipole_e_Å": -0.04}, {"state": "the path's start", "is": "a minimum", "energy_eV": 0.23, "lengths_Å": {"Si85–H148": 3.0, "O78–H149": 2.67, "H148–H149": 0.74, "Si85–O78": 1.58}}, {"state": "saddle 1", "is": "a saddle", "energy_eV": 2.07, "lengths_Å": {"Si85–H148": 1.63, "O78–H149": 1.22, "H148–H149": 1.05, "Si85–O78": 1.85}, "angles_deg": {"H149–H148–Si85": 80, "O78–Si85–H148": 74, "H148–H149–O78": 138, "Si85–O78–H149": 67}, "imaginary_wavenumber_per_cm": 1178, "stiff_vibrations_per_cm": [1339, 1840, 1957], "bonded_neighbours_Å": {"O78": "H149 1.22, Si66 1.64, Si85 1.85", "Si85": "F145 1.61, F146 1.63, F144 1.64, H148 1.63, H149 1.78, O78 1.85, O77 1.98", "H148": "Si85 1.63", "H149": "O78 1.22, Si85 1.78"}, "bader_charges_e": {"O78": -1.52, "Si85": 3.25, "H148": -0.53, "H149": 0.48}, "gap_eV": {"r²SCAN+rVV10": 6.23, "HSE06-D3(BJ)": 7.39}, "dipole_e_Å": -0.47, "other_bonds_since_the_reactants": "O77–Si85 formed"}, {"state": "intermediate 1", "is": "a minimum", "energy_eV": 1.16, "lengths_Å": {"Si85–H148": 1.47, "O78–H149": 0.98, "H148–H149": 2.17, "Si85–O78": 2.06}, "other_bonds_since_the_reactants": "O77–Si85 formed"}, {"state": "saddle 2", "is": "a saddle", "energy_eV": 1.17, "lengths_Å": {"Si85–H148": 1.46, "O78–H149": 0.98, "H148–H149": 2.14, "Si85–O78": 2.28}, "angles_deg": {"H149–H148–Si85": 93, "O78–Si85–H148": 75, "H148–H149–O78": 92, "Si85–O78–H149": 100}, "stiff_vibrations_per_cm": [2320, 3525], "bonded_neighbours_Å": {"O78": "H149 0.98, Si66 1.65, Si85 2.28", "Si85": "H148 1.46, F145 1.59, F146 1.62, F144 1.63, O77 2.27, O78 2.28", "H148": "Si85 1.46", "H149": "O78 0.98"}, "bader_charges_e": {"O78": -1.5, "Si85": 3.13, "H148": -0.63, "H149": 0.69}, "gap_eV": {"r²SCAN+rVV10": 6.17, "HSE06-D3(BJ)": 7.32}, "dipole_e_Å": -0.49}, {"state": "the path's end", "is": "a minimum", "energy_eV": 0.71, "lengths_Å": {"Si85–H148": 1.45, "O78–H149": 0.98, "H148–H149": 2.27, "Si85–O78": 3.18}, "stiff_vibrations_per_cm": [2433, 3431], "bonded_neighbours_Å": {"O78": "H149 0.98, Si66 1.62", "Si85": "H148 1.45, F145 1.57, F146 1.58, F144 1.59", "H148": "Si85 1.45", "H149": "O78 0.98"}, "bader_charges_e": {"O78": -1.5, "Si85": 3.12, "H148": -0.61, "H149": 0.69}, "gap_eV": {"r²SCAN+rVV10": 6.38, "HSE06-D3(BJ)": 7.57}, "dipole_e_Å": -0.04}, {"state": "the surface after the step", "is": "a minimum", "lengths_Å": {"O78–H149": 0.98}, "stiff_vibrations_per_cm": [3426], "bonded_neighbours_Å": {"O78": "H149 0.98, Si66 1.63", "H149": "O78 0.98"}, "bader_charges_e": {"O78": -1.5, "H149": 0.69}, "gap_eV": {"r²SCAN+rVV10": 6.24, "HSE06-D3(BJ)": 7.42}, "band_edges_from_the_vacuum_eV": {"r²SCAN+rVV10": {"highest_filled": -8.14, "lowest_empty": -1.9}, "HSE06-D3(BJ)": {"highest_filled": -9.07, "lowest_empty": -1.65}}, "dipole_e_Å": -0.03}, {"state": "the leaving gas", "is": "a molecule of SiHF₃", "lengths_Å": {"Si85–H148": 1.46}, "stiff_vibrations_per_cm": [2353], "bonded_neighbours_Å": {"Si85": "H148 1.46, F146 1.57, F145 1.57, F144 1.57", "H148": "Si85 1.46"}, "bader_charges_e": {"Si85": 3.13, "H148": -0.63}, "homo_lumo_gap_eV": {"r²SCAN+rVV10": 9.83, "HSE06-D3(BJ)": 10.44}}]}, "structures": {"about": "Positions in Å of the reacting groups and the atoms that hold them, with the vacuum along +z. The minima and saddles are r²SCAN+rVV10's. The slab is periodic in its plane, so two bonded atoms may be printed a cell apart.", "the path's start": "Si66 4.17 0.97 12.54; O77 1.24 -0.75 12.97; O78 3.82 0.00 13.81; Si85 3.40 -0.08 15.34; F144 4.10 1.06 16.18; F145 3.88 -1.41 16.02; F146 1.86 0.03 15.61; H148 2.55 -2.84 14.53; H149 2.78 -2.46 13.94", "saddle 1": "Si66 4.08 0.79 12.49; O77 1.06 -0.91 13.45; O78 3.56 -0.39 13.50; Si85 2.47 -1.07 14.84; F144 3.77 -1.20 15.83; F145 1.47 -1.97 15.71; F146 1.94 0.38 15.35; H148 2.94 -2.36 13.95; H149 3.42 -1.59 13.43", "saddle 2": "Si66 4.12 0.78 12.44; O77 1.11 -0.85 13.27; O78 3.84 -0.58 13.32; Si85 2.49 -1.31 15.01; F144 3.81 -1.44 15.95; F145 1.30 -1.75 15.96; F146 2.31 0.30 15.12; H148 2.68 -2.47 14.15; H149 3.89 -1.38 12.77", "the path's end": "Si66 4.15 0.91 12.48; O77 1.23 -0.81 13.06; O78 3.74 -0.11 13.66; Si85 2.44 -1.80 16.02; F144 3.87 -1.72 16.71; F145 1.48 -2.58 16.97; F146 1.89 -0.32 15.95; H148 2.58 -2.40 14.71; H149 2.86 -0.51 13.49"}, "run_times": ["search for the lowest product with the learned potential PET-MAD and D3(BJ), 2 runs (147 to 149 atoms): 599 to 991 s each on 16 vCPUs (AMD EPYC).", "relaxations with the learned potential PET-MAD and D3(BJ) (147 atoms): 961 s on 8 vCPUs (AMD EPYC).", "search for the step's paths with the learned potential PET-MAD and D3(BJ) (149 atoms): 5,373 s on 16 vCPUs (AMD EPYC).", "starts for a second search with the learned potential PET-MAD and D3(BJ) (149 atoms): 595 s on 8 vCPUs (AMD EPYC).", "searches for saddles and their ends with a learned potential, and not DFT (149 atoms): 54 s on one shared H100.", "single points on a second search's paths with the learned potential PET-MAD and D3(BJ) (149 atoms): 208 s on 4 vCPUs (AMD EPYC).", "first guesses at the step's saddles with the learned potential PET-MAD and D3(BJ) (149 atoms): 764 s on 16 vCPUs (AMD EPYC).", "relaxations with a learned potential, and not DFT (144 atoms): 48 s on one shared H100.", "checks of the proposed structures with the learned potential PET-MAD and D3(BJ) (149 atoms): 61 s on 8 vCPUs (AMD EPYC).", "single points of a molecule or a capped cluster in HSE06-D3(BJ), ωB97M-V, r²SCAN+rVV10, in a triple-zeta basis, in PySCF, 8 runs (2 to 17 atoms): 5 to 128 s each on 8 vCPUs (AMD EPYC, Intel Xeon).", "CCSD(T) of a molecule or a capped cluster in a triple-zeta basis, with MP2 in a quadruple-zeta one, in PySCF, 5 runs (15 to 17 atoms): 377 to 731 s each on 16 vCPUs (AMD EPYC).", "CCSD(T) of a molecule or a capped cluster in a triple-zeta basis, with MP2 in a quadruple-zeta one, in PySCF, 3 runs (2 to 12 atoms): 5 to 44 s each on 8 vCPUs (AMD EPYC, Intel Xeon)."]}